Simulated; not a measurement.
{"formula": "C2H6NI2", "space_group": "P-1", "property": "spin–orbit splittings at the band edges", "method": {"name": "r²SCAN with spin–orbit coupling", "program": "dft", "known_error": "In our tests on 11 semiconductors with no atom heavier than tellurium, r²SCAN's split-off energies were typically 5% under the measured ones (in Carrier and Wei, arXiv:cond-mat/0403409), while its gaps are usually too narrow, and its spin splittings have had only one test against measurement (Sakano et al., arXiv:1205.3005)."}, "notes": ["The bands, and so the gap, were made self-consistent with spin–orbit coupling, with no atom moved.", "The crystal has an inversion, which with time reversal keeps every level twofold, so no band's spins are split.", "Coordinates of k are in the reciprocal axes of the conventional cell.", "The remaining notes are on the crystal's structure and ground state.", "With spin–orbit coupling a gap in r²SCAN+rVV10 is usually too narrow, so it needn't be nearer the real one than the gap without."], "caution": "The crystal's structure or ground state is in some doubt; see the notes after the results.", "values": {"r²SCAN_gap_without_the_coupling_eV": 1.94, "r²SCAN_gap_with_the_coupling_eV": 1.79, "valence_top_at": "zone-boundary point k = (0.5, 0.5, 0.5)", "conduction_bottom_at": "near k = (0.48, 0.02, 0.46)", "valence_spin_splitting_meV": 0, "valence_spin_splitting_coefficient_α_eV_Å": 0, "conduction_spin_splitting_meV": 0, "conduction_spin_splitting_coefficient_α_eV_Å": 0}, "structure": {"cell": {"a": 6.517, "b": 7.391, "c": 8.082, "alpha": 63.67, "beta": 66.5, "gamma": 69.41}, "sites": [["C", "2i", 0.1076, 0.3259, 0.1357], ["C", "2i", 0.1141, 0.5344, 0.7967], ["H", "2i", 0.0044, 0.2574, 0.9573], ["H", "2i", 0.1147, 0.1686, 0.239], ["H", "2i", 0.1224, 0.5244, 0.6635], ["H", "2i", 0.256, 0.3782, 0.1155], ["H", "2i", 0.2638, 0.588, 0.7719], ["H", "2i", 0.2857, 0.2305, 0.9021], ["N", "2i", 0.1291, 0.3224, 0.9462], ["I", "2i", 0.2725, 0.755, 0.1958], ["I", "2i", 0.27, 0.0764, 0.5896]], "relaxed_in": "r²SCAN+rVV10", "starting_structure": "a measured one from the Crystallography Open Database"}, "ground_state": {"method": "r²SCAN+rVV10", "program": "dft", "energy_above_hull_meV_per_atom": 91, "magnetic_order": "none"}, "notes_on_the_results": {"notes": ["Without the coupling, neither edge is a threefold level that lies clear of the other bands, so no split-off energy is given.", "The remaining notes are on the crystal's structure and ground state.", "In our tests on crystals of molecules, so narrow a gap in r²SCAN+rVV10 was typically 25 to 40% narrower than HSE06's, which may itself be too narrow."]}, "run_times": {"this_property": ["r²SCAN single point (22 atoms, 36 k-points): 14 s on 4 vCPUs (Intel Xeon).", "r²SCAN single point (22 atoms, 120 k-points): 12 s on 16 vCPUs (AMD EPYC).", "r²SCAN single point with band energies, 2 runs (22 atoms, 36 k-points): 7 s (bands at 60 k-points) and 9 s (bands at 156 k-points) on 16 vCPUs (AMD EPYC).", "r²SCAN+SOC single point with band energies (22 atoms, 36 k-points, with a search for the band edges over many further k-points): 30 s on 16 vCPUs (Intel Xeon).", "Together these used 16 vCPU-minutes."]}}